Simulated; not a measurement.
{"formula": "Zr3Co2Pd", "space_group": "P4/mmm", "property": "orbital make-up of the electronic states", "method": {"name": "r²SCAN, with Löwdin's projections of the states", "program": "our DFT code", "known_error": "In our tests on 61 crystals, our DFT code and VASP agreed within 0.05 eV on a centre and 1 point on a share nine times in ten, but another choice of orbitals often changes a share by 10 to 60% of itself, and typically moves a centre by 0.1 eV, or by 0.3 for an early metal's d and 0.7 for a metal's p."}, "notes": ["Our DFT code projects the states on free atoms' orbitals, made orthogonal by Löwdin's method, and our own script averages over energy, so counts and shares are approximate.", "A shell's centre is the mean energy of the middle 80% of its filled states, over all its element's atoms, and its marks are the means around their 10% and 90% points. Its count includes its share of the bonds, so a formally empty shell has one too.", "Energies are from the Fermi level, and states are counted down to −12 eV, or −17 for Zr 4d. A shell may have gaps between its marks, so its centre is a mean and needn't be a level. Weight in a distant band can pull a mark far out, and the centre too.", "Densities of states are of both spins, and are converged to about 5%, except beside narrow peaks and in dips. Those at the Fermi level are averaged over about 0.1 eV, so beside a steep edge they take in its tail.", "The rest of the states lies in shells that aren't named, such as most elements' outer s, or in no orbital, as between the atoms. Most metals' empty p shells aren't projected on, so their neighbours' counts and shares take in part of that weight.", "The remaining notes are on the crystal's structure and ground state.", "r²SCAN puts the magnetic metals Cr, Fe and Co too low in energy beside many of their compounds, so one that has been made can seem unstable, most of all where that element is among its competing phases.", "r²SCAN can give a metal moments that are too large, or that the real one lacks, and can choose the wrong order."], "values": {"filled_shells": {"Zr 4d": {"electrons_per_atom": 3.1, "centre_eV": -2.34, "lower_mark_eV": -4.5, "upper_mark_eV": -0.4}, "Co 3d": {"electrons_per_atom": 7.7, "centre_eV": -2.46, "lower_mark_eV": -3.8, "upper_mark_eV": -1.3}, "Pd 4d": {"electrons_per_atom": 9.2, "centre_eV": -3.85, "lower_mark_eV": -4.8, "upper_mark_eV": -2.3}}, "states_at_the_fermi_level_per_eV_per_atom": 0.68, "mean_states_per_eV_per_atom_in_ranges_from_the_fermi_level": {"−1.5 to 0 eV": 0.69, "−0.3 to 0 eV": 0.62, "0 to 0.3 eV": 0.76, "0 to 1.5 eV": 0.98}, "shares_at_the_fermi_level_percent": {"Zr 4d": 63, "Co 3d": 13, "Pd 4d": 7, "the rest": 17}, "states_at_the_fermi_level_per_eV_per_atom_of_its_element": {"Zr 4d": 0.86, "Co 3d": 0.27, "Pd 4d": 0.28}}, "structure": {"cell": {"a": 3.208, "c": 10.03}, "sites": [["Zr", "1a", 0, 0, 0], ["Zr", "2g", 0, 0, 0.321], ["Co", "2h", 0.5, 0.5, 0.1604], ["Pd", "1d", 0.5, 0.5, 0.5]], "relaxed_in": "r²SCAN", "starting_structure": "a calculated one from the Alexandria database"}, "ground_state": {"method": "r²SCAN", "program": "our DFT code", "energy_above_hull_meV_per_atom": 32, "magnetic_order": "antiferromagnetic"}, "notes_on_the_results": {"notes": ["Within 1.5 eV of the Fermi level the density of states, per eV and atom and averaged over about 0.1 eV, is highest (1.66) at the upper end of that range. Within 1.5 eV of the Fermi level it is lowest (0.38) at −1.15 eV."]}, "run_times": {"this_property": ["Our DFT code, r²SCAN single point with density of states (6 atoms, 484 k-points, 2,800-point k-mesh for the density of states, spin-polarised): 47 s on 16 vCPUs (AMD EPYC)."]}}